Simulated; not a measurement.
{"formula": "LaFeO3", "space_group": "R-3c", "property": "band gap and magnetic moments under pressure", "method": {"name": "r²SCAN+U (U = 2.5 eV on Fe), from cells of slightly less and more volume with the shape and atoms relaxed, at 0 K", "program": "dft", "known_error": "In our tests of r²SCAN on nine mostly stiff crystals without moments, the gap's dE/d ln V was on average 1.0 eV from the measured one and its dE/dP 7 meV per GPa, though a soft crystal's error per GPa can be many times that, and those tests say nothing of a magnet's slopes."}, "notes": ["The remaining notes are on the crystal's structure and ground state.", "A real form can lie above another if it is made at high pressure or temperature. DFT can also misrank two forms, as r²SCAN puts rutile above anatase, and hcp Co above bcc.", "In our tests on oxides, the gap in r²SCAN with a U missed measured ones by 0.5 eV on average, and was about as often too wide as too narrow.", "r²SCAN+U can choose the wrong magnetic order, or give one to a crystal that really has none."], "caution": "Some of these results are doubtful; see the notes after them.", "structure": {"cell": {"a": 5.596, "c": 13.454}, "sites": [["La", "6a", 0, 0, 0.25], ["Fe", "6b", 0, 0, 0], ["O", "18e", 0.4301, 0, 0.25]], "relaxed_in": "r²SCAN+U (U = 2.5 eV on Fe)", "starting_structure": "a measured one from the Crystallography Open Database"}, "values": {"gap_slope_with_pressure_meV_per_GPa": -4.1, "gap_slope_with_log_volume_eV": 0.74, "least_direct_gap_slope_with_log_volume_eV": 0.74, "log_moment_slope_with_log_volume": 0.12, "hydrostatic_bulk_modulus_GPa": 180}, "measured": ["Measured on LaFeO3 (Pnma): bulk modulus 172 GPa (high-pressure diffraction).", "Measured on LaFeO3 (Pnma): bulk modulus 170 GPa (powder, 290 K, high-pressure neutron diffraction to 5.5 GPa)."], "ground_state": {"method": "r²SCAN+U", "program": "dft", "energy_above_hull_meV_per_atom": 6, "band_gap_eV": 2.76, "magnetic_order": "antiferromagnetic"}, "notes_on_the_results": {"notes": ["With 2% less and more volume (steps of 0.02 in ln V), and the shape and atoms relaxed, in the same magnetic order, the pressure changes by +3.77 and −3.44 GPa, which is a bulk modulus of 180 GPa. Each 1% of volume changes a by 0.31% and c by 0.39%.", "The r²SCAN+U gap changes by −18 meV when squeezed and by +12 meV when stretched, so dE/d ln V is 0.74 eV and dE/dP is −4.1 meV per GPa.", "The gap stays direct, so the least direct gap has nearly the same slope.", "The integral of the spin density's size, which is 0.88 μB per atom, changes by −0.24% when squeezed and by +0.23% when stretched, so d ln m/d ln V is 0.12.", "Its elastic constants didn't settle whether the structure is mechanically stable, and these results are for it with its symmetry kept.", "A slope of under 1 eV in the volume is within the method's error, so even its sign is unsure.", "The remaining notes are on the crystal's structure and ground state.", "The crystal lies 6 meV per atom above another structure of this formula, a measured one (COD 1561805) in space group Pnma."]}, "run_times": {"this_property": ["r²SCAN+U relaxation in a fixed cell, 5 runs (10 atoms, 7×7×7 k-mesh, spin-polarised): from 8 s (1 step) to 16 s (3 steps) on 16 vCPUs (AMD EPYC), summing to 55 s.", "r²SCAN+U single point with band energies, 3 runs (10 atoms, 7×7×7 k-mesh, spin-polarised): from 8 s (bands at 53 k-points) to 11 s (bands at 51 k-points) on 16 vCPUs (AMD EPYC), summing to 28 s.", "Together these used 22 vCPU-minutes."]}}